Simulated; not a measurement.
{"formula": "RbRa4O5", "space_group": "C2/m", "property": "electric field gradients and quadrupole couplings", "method": {"name": "r²SCAN", "program": "dft", "known_error": "In our tests on 74 crystals, none a known magnet or with a U, 83 quadrupole couplings lay typically 10% from the measured ones, but small ones can be far off, and in four salts with nearly degenerate d orbitals Fe's Mössbauer splittings were mostly 1.6 to 3 times too large."}, "notes": ["The gradients are for atoms at rest. Vzz is the tensor's principal value of largest size. A coupling is the size of eQVzz/h, for the isotope's tabulated quadrupole moment Q (Stone, IAEA, INDC(NDS)-0833, 2021). A site's number counts its element's sites in the structure's order.", "We haven't compared a gradient at Ra1 and Ra2 with measurement, so the known error doesn't cover it.", "The gradients are those of the magnetic state, whose order, uneven filling of the orbitals or slight distortion can give a site a gradient or an asymmetry that the structure's symmetry forbids. Where it makes a site's atoms differ, the largest is given. An NQR line leaves out the hyperfine field of that order, which would split it.", "The values leave out spin–orbit coupling.", "The remaining notes are on the crystal's structure and ground state.", "Nearly all the compounds of Ra from which the hull is built are copies of like elements' compounds, so a missing competing phase is likelier than usual.", "r²SCAN can give a metal moments that are too large, or that the real one lacks, and can choose the wrong order."], "caution": "Some of these results are doubtful; see the notes after them.", "values": {"sites": {"Rb": {"Vzz_1e21_V_per_m2": 2.26, "asymmetry": 0.09, "Vzz_axis": "along b", "isotope": "87Rb", "quadrupole_coupling_size_MHz": 7.29, "highest_NQR_line_MHz": 3.65}, "Ra1": {"Vzz_1e21_V_per_m2": 17.2, "asymmetry": 0.28}, "Ra2": {"Vzz_1e21_V_per_m2": 9.48, "asymmetry": 0.89}, "O1": {"Vzz_1e21_V_per_m2": 4.49, "asymmetry": 0.04, "isotope": "17O", "quadrupole_coupling_size_MHz": 2.78, "highest_NQR_line_MHz": 0.834}, "O2": {"Vzz_1e21_V_per_m2": 3.14, "asymmetry": 0.0, "isotope": "17O", "quadrupole_coupling_size_MHz": 1.94, "highest_NQR_line_MHz": 0.583}, "O3": {"Vzz_1e21_V_per_m2": 4.89, "asymmetry": 0.07, "isotope": "17O", "quadrupole_coupling_size_MHz": 3.03, "highest_NQR_line_MHz": 0.908}}}, "structure": {"cell": {"a": 13.514, "b": 4.102, "c": 9.9, "beta": 122.21}, "sites": [["Rb", "2a", 0, 0, 0], ["Ra", "4i", 0.2074, 0, 0.8019], ["Ra", "4i", 0.4039, 0, 0.6109], ["O", "2c", 0, 0, 0.5], ["O", "4i", 0.2095, 0, 0.3197], ["O", "4i", 0.3881, 0, 0.1073]], "relaxed_in": "r²SCAN", "starting_structure": "a guess, made by putting other elements into another crystal's structure, with its cell estimated from like compounds, by learned potentials and a fit to DFT's volumes"}, "ground_state": {"method": "r²SCAN", "program": "dft", "energy_above_hull_meV_per_atom": 31, "magnetic_order": "ferromagnetic", "kind_of_order_is_decided_in_this_method": false}, "notes_on_the_results": {"notes": ["At Ra1, Ra2, O1, O2 and O3, a coarser mesh of k-points may change the gradient by up to a quarter, or by 0.04 × 10²¹ V/m² where it is small.", "Where the asymmetry is near 1, Vzz's sign and axis say little.", "The remaining notes are on the crystal's structure and ground state.", "The magnetic order is undecided, since the lowest states are too close to rank with confidence.", "The crystal's carriers and moments are those of holes in its anions' p bands. A functional without exact exchange spreads such holes too far, and so can a hybrid on the same symmetric structure. A real crystal would probably trap them, on single anions or in bonds between two, and not be a magnetic metal."]}, "run_times": {"this_property": ["r²SCAN single point with electric field gradients, 2 runs (10 atoms, spin-polarised): 75 s (864 k-points) and 2.7 min (1,701 k-points) on 16 vCPUs (Intel Xeon)."]}}